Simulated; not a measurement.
{"formula": "GaAl3N4", "space_group": "Pmn2_1", "property": "refractive index and optical absorption", "method": {"name": "r²SCAN by independent particles, moved to HSE06's gap, without excitons, local fields, phonons or spin–orbit coupling", "program": "dft", "known_error": "In our tests on 54 crystals with direct gaps over 1.2 eV, it missed the refractive index measured below the gap by 3% on average, while Abbe numbers were about a quarter too high, and absorption near the edge was often only half the measured."}, "notes": ["The remaining notes are on the crystal's structure and ground state.", "The gap in r²SCAN is typically 20 to 30% too narrow, by our tests."], "values": {"refractive_index_at_long_wavelengths": 2.05, "electronic_permittivity": 4.2, "refractive_index_at_589_nm": 2.09, "refractive_index_at_589_nm_by_polarisation": {"along a": 2.08, "along b": 2.08, "along c": 2.11}, "birefringence_at_long_wavelengths": 0.032, "birefringence_at_589_nm": 0.036, "abbe_number": 40, "onset_of_direct_absorption_at_1_per_μm_eV": 5.03, "onset_above_band_gap_eV": 0.07, "onset_of_direct_absorption_at_10_per_μm_eV": 5.81, "direct_absorption_at_589_nm_per_μm": 0, "efficiency_of_an_ideal_solar_cell_0.5_μm_thick_by_direct_absorption_percent": 0.0}, "structure": {"cell": {"a": 6.248, "b": 5.41, "c": 5.039}, "sites": [["Ga", "2a", 0, 0.1661, 0], ["Al", "2a", 0, 0.8314, 0.4996], ["Al", "4b", 0.2499, 0.3339, 0.4995], ["N", "2a", 0, 0.1651, 0.3899], ["N", "2a", 0, 0.8248, 0.876], ["N", "4b", 0.2444, 0.6631, 0.3758]], "relaxed_in": "r²SCAN", "starting_structure": "a calculated one from the Alexandria database"}, "ground_state": {"method": "r²SCAN", "program": "dft", "energy_above_hull_meV_per_atom": 2, "magnetic_order": "none"}, "notes_on_the_results": {"notes": ["Every transition is moved up by 0.78 eV, which makes the least direct gap 4.96 eV, as in HSE06. That is also its band gap.", "The transition across r²SCAN's least direct gap, at Γ, is allowed: its Kane energy 2|p|²/m is 4.32 eV, as a mean over polarisations (0.00 along a, 0.00 along b and 13 along c). Another strong transition lies only 0.12 eV higher, and isn't counted.", "Some polarisation reaches 1 per μm at 4.97 eV, and at 5.10 eV all of them do, a spread of 0.13 eV. By axis, it is first reached at 5.08 eV along a, 5.10 eV along b and 4.97 eV along c.", "Up to 12 eV, the mean ε₂, smoothed, has a peak of 7.8 at 8.9 eV.", "The onsets share the error of HSE06's gap. In our tests on crystals other than halides to which it gave 4 to 6 eV, HSE06 missed 14 measured band gaps by 0.4 eV on average, nearly always too narrow, and 28 edges of absorption by as much, either way."]}, "run_times": {"this_property": ["HSE06 single point with band energies (16 atoms, 36 k-points, bands at 2 k-points): 15 s on 16 vCPUs (AMD EPYC).", "r²SCAN single point with independent-particle optics, 2 runs (16 atoms, 96 k-points): 13 s (1 k-point for the optics, 26 empty bands) and 2.7 min (41 empty bands) on 4 vCPUs (AMD EPYC).", "Together these used 16 vCPU-minutes."]}}